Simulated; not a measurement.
{"reaction": "GaMe2(NMe2) → GaHMe2 + MeN=CH2", "what": "β-Hydride elimination from NMe2 in (dimethylamido)dimethylgallium, in the gas", "ligands": {"Me": "methyl", "NMe2": "dimethylamido"}, "about": "Each species is calculated as one uncharged molecule in vacuum, in its lowest form found, whatever its form in a real solid, liquid or vapour. Molecules are chosen to fill series, and some have never been made.", "series": ["β-Hydride elimination from NMe2 in MMe2(NMe2), in the gas", "β-Hydride elimination from X in GaMe2X, in the gas", "β-Hydride elimination from NMe2 in Ga(NMe2)Z2, in the gas"], "method": {"program": "The DFT code, in Gaussian basis sets, with all electrons and scalar relativity (X2C).", "structures": "Shapes, conformers and spins were searched with the learned potential OrbMol-v2. The lowest few of each spin were then relaxed in PBE0-D3(BJ), which also gave the harmonic vibrations. That used x2c-TZVPPall on C and H, and the energies' basis on other atoms.", "energies": "Single points on those structures, each with a search for lower electronic states, in x2c-TZVPPall (quadruple zeta from K on) with added diffuse functions, and with no counterpoise correction. Open shells are unrestricted, and so is a singlet where that lowers it. Each species has the spin that is lowest in ωB97M-V, which is the main method. ωB97M(2) is a double hybrid.", "CCSD(T)": "On restricted Hartree–Fock orbitals, in x2c-TZVPPall, plus MP2's change on going to x2c-QZVPPall with added diffuse functions. Hf to Hg instead have cc-pwCVTZ-PP and cc-pwCVQZ-PP, with core potentials. The valence is correlated, with any shells just under it, and the rest is frozen. It isn't extrapolated to a complete basis.", "thermal_terms": "An ideal gas at 1 bar, of rigid rotors with PBE0-D3(BJ)'s unscaled harmonic vibrations. The entropy of modes under about 100 cm⁻¹ is damped by Grimme's formula. Only one conformer counts, so entropies and free energies of floppy molecules are rough. All the methods share these terms, and the spin–orbit shift.", "charges_and_bond_orders": "Intrinsic charges and spin populations come from the DFT code's own form of intrinsic atomic orbitals, and bond orders are Wiberg–Mayer indices in similar orbitals.", "spin_orbit_coupling": "Only degenerate radicals' first-order lowering is counted, from their PBE0 orbitals, or for a free atom from the DFT code's built-in PBE atom."}, "check_against_measurements": "This kind of step is unchecked, as the check had no such case. On 16 measured enthalpies of reductive elimination (of H2, CH4, SiH4 or a halogen, mostly from groups 13 and 14), ωB97M-V is off by a mean of 11 kJ/mol (3.7%), and passes the marks that were set beforehand.", "check_of_the_search": "Of 139 random reactions that were searched again, with 2.5 times the effort and other random starts, 0 of 263 species and 2 of 32 saddles came out over 4 kJ/mol lower. The largest fall in a barrier was 41 kJ/mol (13%). The reaction enthalpies moved by a mean of 0.1 kJ/mol (0.04%). That leaves out 1 whose repeat hadn't ended.", "products_less_reactants": {"enthalpy_at_298_K_kJ_per_mol": {"ωB97M-V": 142.1, "PBE0-D3(BJ)": 152.7, "r²SCAN-D4": 148.7, "ωB97M(2)": 147.1, "CCSD(T)": 146.2}, "agreement": "The 5 values agree on its sign. They span 11 kJ/mol, or 7% of ωB97M-V's.", "its_parts_kJ_per_mol": {"ωB97M-V electronic energy": 161.0, "spin–orbit shift": 0.0, "PBE0-D3(BJ) zero-point energy": -20.2, "heating to 298 K": 1.3}, "PBE0-D3(BJ)_entropy_at_298_K_J_per_mol_K": 171, "ωB97M-V_Gibbs_energy_at_1_bar_kJ_per_mol": {"298 K": 91, "500 K": 56, "700 K": 21}, "D3(BJ)_dispersion's_part_of_PBE0's_value_kJ_per_mol": 11.0}, "barrier": {"path": "One step, in the reactant's spin, in which a hydrogen moves from the ligand's β carbon to the centre, through a four-membered ring. No other mechanism was searched, and one may be faster.", "search": "It's the lowest found in 16 tries with the learned potential OrbMol-v2, refined in PBE0-D3(BJ). Only the potential's own saddle, which lies close by, was followed downhill to both sides.", "check_against_measurements": "This reaction counts as unchecked, as the check had too few cases like it. A check on 9 measured activation energies (of β-hydride elimination from alkyls of B, Al and Ga, and of the decay of SiH4, Si2H6 and GeH4) missed its marks, as only 5 gave a saddle in PBE0. With ωB97M-V added for such saddles, 9 of the same cases give one, and ωB97M-V is off by a mean of 10 kJ/mol (6.3%), and most on Si2H6, whose saddle lies under its products. Its changes between like molecules are 83% off, and too few are clear for a verdict.", "from_the_separate_reactants_to_the_saddle_without_tunnelling": {"enthalpy_at_298_K_kJ_per_mol": {"ωB97M-V": 165.6, "PBE0-D3(BJ)": 161.5, "r²SCAN-D4": 149.3, "ωB97M(2)": 167.9, "CCSD(T)": 165.6}, "agreement": "The 5 values agree on its sign. They span 19 kJ/mol, or 11% of ωB97M-V's.", "its_parts_kJ_per_mol": {"ωB97M-V electronic energy": 180.7, "spin–orbit shift": 0.0, "PBE0-D3(BJ) zero-point energy": -13.4, "heating to 298 K": -1.7}, "PBE0-D3(BJ)_entropy_at_298_K_J_per_mol_K": -1, "ωB97M-V_Gibbs_energy_at_1_bar_kJ_per_mol": {"298 K": 166, "500 K": 166, "700 K": 165}, "D3(BJ)_dispersion's_part_of_PBE0's_value_kJ_per_mol": -1.9}, "saddle_in_PBE0-D3(BJ)": {"imaginary_wavenumber_cm⁻¹": 590, "breaking": [{"bond": "C–H", "length_Å": 1.719, "order": 0.28}, {"bond": "Ga–N", "length_Å": 2.101, "order": 0.46}], "forming": [{"bond": "Ga–H", "length_Å": 1.707, "order": 0.53}], "moving_hydrogen's_intrinsic_charge_e": -0.14, "centre's_intrinsic_charge_e": 0.78, "atoms_Å": "Ga 0.000 0.000 0.000; C 0.235 -1.922 0.253; H -0.110 -2.235 1.239; H -0.335 -2.469 -0.500; H 1.284 -2.201 0.152; C -1.595 1.127 -0.119; H -1.336 2.184 -0.150; H -2.169 0.878 -1.014; H -2.228 0.953 0.752; C 0.702 1.755 -2.351; N 1.189 0.594 -1.628; C 2.037 0.850 -0.646; H 1.403 2.010 -3.152; H 0.578 2.643 -1.716; H -0.259 1.533 -2.812; H 1.187 0.886 0.848; H 2.441 1.851 -0.475; H 2.642 0.031 -0.267"}}, "rates": {"method": "Transition-state theory for this one path, with no tunnelling or recrossing. It's capped where the step or its reverse would outrun the collisions of hard spheres 5 Å across. It's the forward rate alone, in the high-pressure limit, so a small molecule at a reactor's pressure can be far slower, and a surface far faster. The rates aren't checked against measurements, and an error of 10 kJ/mol changes one 8-fold at 300 °C. The methods share their entropies, whose error can be tenfold too, and isn't in the spread.", "200 °C": {"log10_of_the_rate_per_s": {"ωB97M-V": -5.3, "PBE0-D3(BJ)": -4.8, "r²SCAN-D4": -3.5, "ωB97M(2)": -5.5, "CCSD(T)": -5.3}, "spread_across_methods_in_powers_of_ten": 2.1, "in_ωB97M-V": {"set_by": "the saddle", "ΔH_kJ_per_mol": 165, "log10_of_the_prefactor_of_exp(−ΔH/RT)_per_s": 12.9}}, "300 °C": {"log10_of_the_rate_per_s": {"ωB97M-V": -2.0, "PBE0-D3(BJ)": -1.6, "r²SCAN-D4": -0.5, "ωB97M(2)": -2.2, "CCSD(T)": -2.0}, "spread_across_methods_in_powers_of_ten": 1.7, "in_ωB97M-V": {"set_by": "the saddle", "ΔH_kJ_per_mol": 165, "log10_of_the_prefactor_of_exp(−ΔH/RT)_per_s": 13.0}}, "400 °C": {"log10_of_the_rate_per_s": {"ωB97M-V": 0.3, "PBE0-D3(BJ)": 0.7, "r²SCAN-D4": 1.6, "ωB97M(2)": 0.2, "CCSD(T)": 0.3}, "spread_across_methods_in_powers_of_ten": 1.4, "in_ωB97M-V": {"set_by": "the saddle", "ΔH_kJ_per_mol": 165, "log10_of_the_prefactor_of_exp(−ΔH/RT)_per_s": 13.1}}}, "species": [{"species": "GaMe2(NMe2)", "name": "(dimethylamido)dimethylgallium", "formula": "C4H12GaN", "spin": "singlet", "starts_relaxed": {"by the learned potential": 24, "by DFT, until clearly higher": 1}, "in_PBE0-D3(BJ)": {"bonds_to_the_centre": [{"ligand": "Me", "count": 2, "distances_Å": {"Ga–C": 1.956}, "bond_order": 0.89, "relaxed_force_constant_N_per_m": 235, "ligand's_intrinsic_charge_e": -0.3}, {"ligand": "NMe2", "count": 1, "distances_Å": {"Ga–N": 1.824}, "bond_order": 1.0, "relaxed_force_constant_N_per_m": 349, "ligand's_intrinsic_charge_e": -0.3}], "angles_degrees": {"C–Ga–C": [128], "C–Ga–N": [116]}, "centre's_charge_e": {"intrinsic": 0.9, "Bader": 1.4}, "dipole_moment_D": 0.16, "highest_filled_level_eV": -5.98, "orbital_gap_eV": 5.65, "zero_point_energy_kJ_per_mol": 402.9, "entropy_at_298_K_J_per_mol_K": 411, "strongest_harmonic_infrared_bands_[cm⁻¹,km/mol]": [[769, 61], [1020, 103], [1245, 78], [2968, 254], [2994, 114]], "atoms_Å": "Ga 0.000 0.000 0.000; C 0.496 -1.528 1.116; H 1.140 -1.211 1.938; H -0.383 -2.015 1.539; H 1.049 -2.267 0.532; C -1.794 0.694 -0.357; H -1.877 1.735 -0.036; H -2.015 0.664 -1.427; H -2.555 0.114 0.165; C 1.200 2.028 -1.655; N 1.379 0.884 -0.803; C 2.760 0.516 -0.652; H 1.591 1.847 -2.668; H 1.722 2.913 -1.265; H 0.143 2.281 -1.748; H 2.862 -0.354 0.000; H 3.355 1.332 -0.215; H 3.224 0.265 -1.618"}}, {"species": "GaHMe2", "name": "hydridodimethylgallium", "formula": "C2H7Ga", "spin": "singlet", "starts_relaxed": {"by the learned potential": 16, "by DFT, until clearly higher": 1}, "in_PBE0-D3(BJ)": {"bonds_to_the_centre": [{"ligand": "H", "count": 1, "distances_Å": {"Ga–H": 1.565}, "bond_order": 0.92, "relaxed_force_constant_N_per_m": 216, "ligand's_intrinsic_charge_e": -0.18}, {"ligand": "Me", "count": 2, "distances_Å": {"Ga–C": 1.959}, "bond_order": 0.9, "relaxed_force_constant_N_per_m": 232, "ligand's_intrinsic_charge_e": -0.31}], "angles_degrees": {"C–Ga–C": [121], "C–Ga–H": [119, 121]}, "centre's_charge_e": {"intrinsic": 0.8, "Bader": 1.27}, "dipole_moment_D": 0.6, "highest_filled_level_eV": -7.66, "orbital_gap_eV": 6.71, "zero_point_energy_kJ_per_mol": 203.4, "entropy_at_298_K_J_per_mol_K": 322, "strongest_harmonic_infrared_bands_[cm⁻¹,km/mol]": [[562, 59], [742, 66], [774, 87], [785, 68], [1936, 252]], "atoms_Å": "Ga 0.000 0.000 0.000; H -0.728 -0.701 -1.194; C -0.980 1.199 1.199; H -0.917 0.829 2.226; H -0.518 2.190 1.194; H -2.031 1.305 0.932; C 1.911 -0.339 0.271; H 2.302 0.150 1.163; H 2.475 0.019 -0.595; H 2.100 -1.412 0.346"}}, {"species": "MeN=CH2", "name": "N-methylmethanimine", "formula": "C2H5N", "smiles": "C=NC", "spin": "singlet"}], "run_times": ["search over shapes, conformers and spins, with the learned potential OrbMol-v2, 3 runs (8 to 18 atoms): 19 to 65 s each on 4 vCPUs (AMD EPYC, Intel Xeon).", "PBE0-D3(BJ) relaxations and vibrations, in the DFT code (18 atoms): 128 s on 8 vCPUs (AMD EPYC).", "single points in four functionals, with PBE0's charges and bond orders, in the DFT code, 2 runs (18 atoms): 94 to 116 s each on 8 vCPUs (AMD EPYC).", "PBE0-D3(BJ) relaxations and vibrations, in the DFT code, 2 runs (8 to 10 atoms): 34 to 68 s each on 4 vCPUs (AMD EPYC).", "single points in four functionals, with PBE0's charges and bond orders, in the DFT code, 2 runs (8 to 10 atoms): 23 to 46 s each on 4 vCPUs (AMD EPYC).", "CCSD(T) in a triple-zeta basis, and MP2 in a quadruple-zeta one, in the DFT code, 2 runs (18 atoms): 180 to 203 s each on 16 vCPUs (AMD EPYC).", "CCSD(T) in a triple-zeta basis, and MP2 in a quadruple-zeta one, in the DFT code, 2 runs (8 to 10 atoms): 6 to 27 s each on 8 vCPUs (AMD EPYC).", "search for the saddle point, with the learned potential OrbMol-v2 (18 atoms): 204 s on 4 vCPUs (AMD EPYC).", "PBE0-D3(BJ) saddle search and vibrations, in the DFT code (18 atoms): 81 s on 8 vCPUs (AMD EPYC)."]}